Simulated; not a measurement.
{"formula": "Ce2Fe2O3S2", "space_group": "I4/mmm", "property": "orbital make-up of the electronic states", "method": {"name": "r²SCAN, with Löwdin's projections of the states", "program": "our DFT code", "known_error": "In our tests on 61 crystals, our DFT code and VASP agreed within 0.05 eV on a centre and 1 point on a share nine times in ten, but another choice of orbitals often changes a share by 10 to 60% of itself, and typically moves a centre by 0.1 eV, or by 0.3 for an early metal's d and 0.7 for a metal's p."}, "notes": ["Our DFT code projects the states on free atoms' orbitals, made orthogonal by Löwdin's method, and our own script averages over energy, so counts and shares are approximate.", "A shell's centre is the mean energy of the middle 80% of its filled states, over all its element's atoms, and its marks are the means around their 10% and 90% points. Its count includes its share of the bonds, so a formally empty shell has one too.", "What a shell has below the lowest energy that is counted, as in the 2s bands of N, O and F, is left out, so its count can be short.", "Energies are from the Fermi level, and states are counted down to −12 eV. A shell may have gaps between its marks, so its centre is a mean and needn't be a level. Weight in a distant band can pull a mark far out, and the centre too.", "Densities of states are of both spins, and are converged to about 5%, except beside narrow peaks and in dips. Those at the Fermi level are averaged over about 0.1 eV, so beside a steep edge they take in its tail.", "The rest of the states lies in shells that aren't named, such as most elements' outer s, or in no orbital, as between the atoms. Most metals' empty p shells aren't projected on, so their neighbours' counts and shares take in part of that weight.", "The d shell of Ce is wide enough to take in part of the neighbours' states, so its weight in the filled states and at the Fermi level can be too high.", "These states are calculated without spin–orbit coupling, which would split Ce 4f.", "The remaining notes are on the crystal's structure and ground state.", "r²SCAN leaves the 4f electron of trivalent Ce at the Fermi level, which can make an insulator a metal. A partly filled 4f shell has several states in r²SCAN, and a calculation can end in one that is up to 0.1 eV per atom above the lowest.", "Without a U, r²SCAN can turn an insulating oxide or halide with moments into a metal.", "r²SCAN can give a metal moments that are too large, or that the real one lacks, and can choose the wrong order.", "r²SCAN puts the magnetic metals Cr, Fe and Co too low in energy beside many of their compounds, so this crystal's energy above the hull may be too high."], "caution": "The crystal's structure or ground state is in some doubt; see the notes after the results.", "values": {"filled_shells": {"Ce 5d": {"electrons_per_atom": 1.3, "centre_eV": -4.81, "lower_mark_eV": -5.8, "upper_mark_eV": -2.8}, "Ce 4f": {"electrons_per_atom": 1.1, "centre_eV": -0.8, "lower_mark_eV": -4.2, "upper_mark_eV": 0.0}, "Fe 3d": {"electrons_per_atom": 6.4, "centre_eV": -3.19, "lower_mark_eV": -5.9, "upper_mark_eV": -0.6}, "O 2p": {"electrons_per_atom": 4.8, "centre_eV": -4.79, "lower_mark_eV": -6.9, "upper_mark_eV": -3.0}, "S 3p": {"electrons_per_atom": 4.8, "centre_eV": -3.9, "lower_mark_eV": -5.9, "upper_mark_eV": -1.7}}, "states_at_the_fermi_level_per_eV_per_atom": 0.67, "mean_states_per_eV_per_atom_in_ranges_from_the_fermi_level": {"−1.5 to 0 eV": 0.46, "−0.3 to 0 eV": 0.73, "0 to 0.3 eV": 0.2, "0 to 1.5 eV": 1.03}, "shares_at_the_fermi_level_percent": {"Ce 4f": 86, "Fe 3d": 10, "Ce 5d": 1, "O 2p": 1, "S 3p": 1, "the rest": 1}, "states_at_the_fermi_level_per_eV_per_atom_of_its_element": {"Ce 5d": 0.039, "Ce 4f": 2.59, "Fe 3d": 0.29, "O 2p": 0.025, "S 3p": 0.032}}, "structure": {"cell": {"a": 3.996, "c": 17.335}, "sites": [["Ce", "4e", 0, 0, 0.1792], ["Fe", "4c", 0, 0.5, 0], ["O", "2a", 0, 0, 0], ["O", "4d", 0, 0.5, 0.25], ["S", "4e", 0, 0, 0.4042]], "relaxed_in": "r²SCAN", "starting_structure": "a calculated one from the Materials Project"}, "ground_state": {"method": "r²SCAN", "program": "our DFT code", "energy_above_hull_meV_per_atom": 67, "magnetic_order": "ferrimagnetic"}, "notes_on_the_results": {"notes": ["Within 1.5 eV of the Fermi level the density of states, per eV and atom and averaged over about 0.1 eV, is highest (4.53) at the upper end of that range. Within 1.5 eV of the Fermi level it is lowest (0.096) at +0.25 eV.", "The remaining notes are on the crystal's structure and ground state.", "A distortion to a lower symmetry shifts atoms by up to 0.04 Å, which is averaged out in the structure that is given."]}, "run_times": {"this_property": ["Our DFT code, r²SCAN single point with density of states (18 atoms, 405 k-points, 2,601-point k-mesh for the density of states, spin-polarised): 11 min on 16 vCPUs (AMD EPYC)."]}}